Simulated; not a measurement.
{"formula": "C14H13NO4", "space_group": "Pc", "property": "refractive index and optical absorption", "method": {"name": "r²SCAN+rVV10 by independent particles, moved to HSE06's gap, without excitons, local fields, phonons or spin–orbit coupling", "program": "dft", "known_error": "In our tests on three crystals of molecules or rare-gas atoms the refractive index was 6 to 9% too high, partly because their relaxed cells are denser than the measured ones."}, "notes": ["Local fields, which are strong in a molecule or a molecular ion, would lower the index most along its bonds, and can halve the birefringence, though they hardly changed a carbonate's.", "The onsets rest on HSE06's gap, which is too narrow in such crystals, and leave out excitons, which lower a real edge and so take back much of that error, or reverse it. In our two tests, that gap lay 0.3 and 0.4 eV above the measured edge of absorption.", "Coordinates of k are in the reciprocal axes of the conventional cell.", "The remaining notes are on the crystal's structure and ground state.", "In a crystal of molecules, the gap in r²SCAN+rVV10 was typically 35 to 45% narrower than by G₀W₀ in our tests."], "values": {"refractive_index_at_long_wavelengths": 1.77, "electronic_permittivity": 3.14, "refractive_index_at_589_nm": 1.83, "refractive_index_at_589_nm_by_polarisation": {"at 8° from c": 1.56, "nearly perpendicular to the bc plane": 1.91, "along b": 1.98}, "birefringence_at_long_wavelengths": 0.353, "birefringence_at_589_nm": 0.414, "abbe_number": 18, "onset_of_direct_absorption_at_1_per_μm_eV": 3.8, "onset_above_band_gap_eV": 0.11, "onset_of_direct_absorption_at_10_per_μm_eV": 4.45, "direct_absorption_at_589_nm_per_μm": 0, "efficiency_of_an_ideal_solar_cell_0.5_μm_thick_by_direct_absorption_percent": 0.3}, "structure": {"cell": {"a": 6.369, "b": 12.889, "c": 7.19, "beta": 100.13}, "sites": [["C", "2a", 0, 0.0214, 0], ["C", "2a", 0.0277, 0.1622, 0.5077], ["C", "2a", 0.066, 0.3051, 0.0314], ["C", "2a", 0.2119, 0.0289, 0.0886], ["C", "2a", 0.2269, 0.3577, 0.9769], ["C", "2a", 0.2395, 0.1542, 0.5984], ["C", "2a", 0.2452, 0.4707, 0.9793], ["C", "2a", 0.2699, 0.1395, 0.1144], ["C", "2a", 0.3359, 0.0577, 0.6398], ["C", "2a", 0.48, 0.3933, 0.4184], ["C", "2a", 0.6317, 0.3611, 0.5942], ["C", "2a", 0.8779, 0.3505, 0.0997], ["C", "2a", 0.9033, 0.0739, 0.4568], ["C", "2a", 0.9147, 0.1276, 0.964], ["H", "2a", 0.3309, 0.2241, 0.6369], ["H", "2a", 0.3576, 0.3156, 0.9343], ["H", "2a", 0.3315, 0.3495, 0.3993], ["H", "2a", 0.5003, 0.0524, 0.7105], ["H", "2a", 0.5506, 0.3848, 0.292], ["H", "2a", 0.5616, 0.376, 0.7194], ["H", "2a", 0.6643, 0.2781, 0.589], ["H", "2a", 0.7385, 0.0808, 0.3865], ["H", "2a", 0.7828, 0.4029, 0.6078], ["H", "2a", 0.7643, 0.2907, 0.1216], ["H", "2a", 0.7982, 0.408, 0.0009], ["H", "2a", 0.9326, 0.3916, 0.2329], ["H", "2a", 0.9596, 0.2387, 0.4775], ["O", "2a", 0.1182, 0.4671, 0.5224], ["O", "2a", 0.4308, 0.4975, 0.9265], ["O", "2a", 0.4375, 0.177, 0.1891], ["O", "2a", 0.7398, 0.1548, 0.8851], ["N", "2a", 0.0832, 0.1956, 0.0365]], "relaxed_in": "r²SCAN+rVV10", "starting_structure": "a measured one from the Crystallography Open Database"}, "ground_state": {"method": "r²SCAN+rVV10", "program": "dft", "energy_above_hull_meV_per_atom": 203, "magnetic_order": "none"}, "notes_on_the_results": {"notes": ["Every transition is moved up by 0.88 eV, which makes the least direct gap 3.76 eV, as in HSE06. The band gap in HSE06 is 3.69 eV, and without phonons nothing is absorbed between the two.", "The transition across r²SCAN+rVV10's least direct gap, at the zone-boundary point k = (0.5, 0, 0), is forbidden or nearly so: its Kane energy 2|p|²/m is under 0.01 eV. The first transition at that point whose mean Kane energy is 1 eV or more lies 0.87 eV higher.", "Some polarisation reaches 1 per μm at 3.79 eV, and at 4.37 eV all of them do, a spread of 0.58 eV. The first polarisation lies nearly perpendicular to the bc plane and the last at 7° from c, 88° apart. In between, the strongest absorption falls back to 0.40 per μm, at 4.14 eV.", "Up to 11 eV, the mean ε₂, smoothed by 0.1 eV, has peaks of 6.9 at 4.7 eV, 3.7 at 5.6 eV and 1.6 at 8.7 eV."]}, "run_times": {"this_property": ["HSE06 single point with band energies (64 atoms, 18 k-points, bands at 7 k-points): 73 s on 32 vCPUs (Intel Xeon).", "r²SCAN+rVV10 single point with independent-particle optics (64 atoms, 40 k-points, 245 bands, k·p interpolation between the k-points): 59 s on 16 vCPUs (AMD EPYC).", "r²SCAN+rVV10 single point with independent-particle optics (64 atoms, 40 k-points, 1 k-point for the optics, 88 empty bands): 38 s on 16 vCPUs (AMD EPYC).", "Together these used 65 vCPU-minutes."]}}